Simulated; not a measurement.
{"material": "amorphous SiO₂/largely crystalline HfO₂ with an oxide layer of U, at 3.6×10¹⁴ cations/cm²", "family": "thinner and thicker dipole layers between amorphous silica and largely crystalline hafnia", "design": {"dopant": "U", "codopant": null, "share": 50, "cations": 4}, "added_cations_1e14_per_cm2": {"U": 3.63}, "method": "Learned potentials made this structure. NEP89 quenched the two films, and PET-MAD relaxed them, and then, with every mass set to 25 u, melted the middle of the stack at 5000 K, held it at 3200 K for 4.5 ps, cooled it to 1400 K in 9 ps and then to 100 K, and relaxed it. r²SCAN at 500 eV (PAW, Γ point, dipole correction) then relaxed it for up to 12 steps, towards 0.12 eV/Å. Atoms tagged 0 stayed where the potentials put them, and those tagged 2 moved as one body. The undoped stacks' and crystalline oxides' values were calculated beforehand in the DFT code, with the same PAW files. A threshold shift is the vacuum step of a blank, which is the same stack with a layer of HfO₂, less this stack's. The blank's layer has as many cations as this one. What HSE06 adds to the blank is taken from a blank with eight. No cell was tested for whether bonds still join the silica to the hafnia.", "check_against_measurements": "At this dose the method failed its check. With La, Al and Y, mean shifts from the blank were 0.165 V off, where predicting no shift gives 0.166, though the three came out in the measured order. From the stack with no layer, which wasn't the check's zero, they were 0.05 V off. The measured values were interpolated or scaled from other doses, and the other elements and quantities are unchecked at this one. No measured shift was compared for U.", "limits": "There is no silicon channel, gate metal or fixed charge, and the layer was put at the interface by hand. The potentials have no explicit long-range electrostatics. PET-MAD's energies favour large dipoles more than r²SCAN's do, so it probably exaggerates differences between layers. The slab's free faces can set its gap. The melt's height is fixed by an assumed volume for each oxide, which the added thickness mostly repeats.", "note": "This is one small glass. Its step scatters from glass to glass by 0.6 to 1.2 V, depending on the layer, so only the mean of many is a prediction. A state's shares are as the DFT code divides it among the atoms, and another division would give other shares.", "zero_of_the_shifts": "The blank only adds HfO₂ to HfO₂, which should shift nothing, yet its vacuum step lies 0.21 ± 0.05 V from that of the stack with no layer, for an unknown cause. So the zero of these shifts is unsure by about that much, and those from the blank were mostly more negative than the measured ones.", "threshold_shift_of_all_cells_V": {"mean": -0.295, "standard_error": 0.068, "cells": 122, "mean_from_the_stack_with_no_layer": -0.094}, "r2SCAN": {"vacuum_step_hafnia_less_silica_eV": -1.109, "slab_gap_eV": 1.459, "highest_filled_state_shares": {"O": 0.95, "Si": 0.0, "Hf": 0.05, "U": 0.0}, "lowest_empty_state_shares": {"O": 0.09, "Si": 0.0, "Hf": 0.0, "U": 0.91}, "threshold_shift_V": 0.446, "largest_force_left_eV_per_angstrom": 0.075, "dopants": {"U": {"effective_coordination_number": 4.65, "oxygen_bond_angstrom": 2.031, "share_of_its_oxygens_on_Si": 0.15, "share_of_its_oxygens_on_Hf": 0.7}}, "Si_O_Si_bridges": 44, "oxygens_on_one_Si": 8, "O_O_bonds": 0}, "structure_from_the_learned_potentials": {"cell_angstrom": [10.5, 10.5, 29.0], "elements": "O O O O O O O O O Si O O Si Si O Si Si Si O O O O O O O Si O O O O O Si O O O O O O O O O O Si Si Si O Si O O O Si O O O Si Si O O Si Si Si O Si O Si Si O O Si O Si Si O Hf O O Hf Hf Hf O O Hf Hf O O O O Hf O O O O Hf Hf Hf Hf Hf O O O O Hf Hf O O O Hf O Hf O O O Hf Hf O O Hf O O Hf O Hf O O O Hf Hf O O O O O O Hf O O O O O O O O O O O O O U O O O U O O U O O O U O", "tags": "0110111011010100010100100010011100100001110011011111110100010000010011112111221212211112112211111122211222221222112122222212122111112212221211111111111111111111", "positions_angstrom": [[2.528, 2.356, 7.996], [0.99, 9.289, 12.475], [9.76, 0.183, 10.892], [9.384, 2.866, 5.724], [3.266, 2.471, 11.821], [3.409, 5.011, 13.19], [7.894, 5.408, 17.228], [5.701, 1.542, 8.382], [5.886, 2.063, 10.98], [2.918, 6.916, 9.838], [9.777, 0.232, 5.993], [2.444, 5.565, 10.625], [1.121, 2.605, 8.77], [10.461, 0.032, 12.358], [4.651, 5.591, 5.454], [5.046, 5.304, 8.608], [5.757, 1.38, 6.769], [8.718, 0.162, 9.642], [10.267, 6.33, 7.809], [0.88, 1.358, 12.661], [6.161, 8.542, 8.111], [0.676, 4.146, 8.614], [2.624, 8.16, 10.797], [8.3, 8.687, 6.442], [2.06, 7.514, 8.594], [2.782, 2.344, 6.378], [3.577, 8.48, 13.015], [6.246, 7.569, 5.668], [6.214, 5.723, 7.576], [7.327, 7.145, 10.197], [10.257, 7.239, 14.834], [2.15, 5.314, 12.223], [2.756, 3.814, 5.69], [6.211, 10.37, 6.294], [8.004, 1.714, 9.455], [10.495, 1.789, 7.929], [9.468, 9.701, 8.448], [2.093, 6.323, 6.285], [4.251, 1.66, 6.156], [5.231, 8.716, 10.716], [1.207, 2.171, 10.284], [7.346, 5.004, 11.861], [6.706, 8.83, 6.614], [8.045, 3.649, 6.31], [2.131, 8.185, 12.336], [4.451, 0.238, 12.195], [3.29, 5.213, 6.272], [9.141, 6.871, 12.249], [1.916, 5.473, 17.71], [4.492, 6.532, 9.508], [9.174, 6.516, 13.873], [5.844, 3.979, 9.304], [7.446, 9.769, 10.057], [6.106, 8.919, 13.168], [1.117, 7.121, 7.323], [4.717, 1.787, 12.046], [1.428, 1.684, 5.729], [7.371, 4.934, 5.482], [9.78, 4.975, 8.575], [1.632, 2.493, 11.808], [6.162, 5.963, 5.971], [6.855, 2.518, 6.333], [9.676, 9.382, 6.877], [8.59, 4.231, 7.75], [10.389, 1.69, 6.297], [6.513, 8.494, 9.741], [3.717, 4.89, 7.802], [0.492, 8.458, 6.632], [4.846, 9.173, 12.238], [9.239, 5.352, 10.046], [6.447, 2.413, 9.508], [8.25, 6.132, 11.084], [3.559, 9.168, 23.546], [4.04, 3.673, 14.472], [7.016, 5.522, 19.906], [5.313, 2.539, 13.389], [1.81, 2.767, 23.116], [1.81, 8.016, 23.114], [8.897, 5.57, 19.112], [7.062, 6.727, 23.482], [9.179, 4.886, 13.984], [3.559, 5.352, 22.016], [5.31, 8.015, 23.114], [3.106, 10.285, 15.5], [7.594, 2.896, 15.657], [8.377, 0.79, 17.602], [6.346, 2.82, 18.555], [0.064, 0.102, 22.015], [9.749, 7.099, 18.147], [3.638, 2.745, 19.501], [0.058, 3.918, 23.54], [5.309, 9.482, 21.726], [2.001, 1.403, 19.351], [3.306, 4.192, 18.126], [1.731, 1.223, 16.109], [10.278, 8.211, 16.559], [6.968, 9.647, 17.901], [5.22, 0.134, 17.879], [0.061, 6.728, 23.482], [3.561, 1.478, 23.488], [1.811, 4.231, 21.724], [5.202, 1.385, 19.44], [5.349, 6.754, 19.441], [8.812, 9.486, 21.722], [1.812, 1.505, 21.534], [8.813, 6.757, 21.528], [8.81, 2.765, 23.109], [0.061, 9.169, 23.54], [6.9, 8.62, 14.913], [7.057, 3.916, 23.535], [5.307, 1.503, 21.528], [7.061, 1.476, 23.479], [8.781, 1.705, 19.341], [1.724, 6.746, 19.14], [5.31, 6.754, 21.531], [9.043, 3.555, 18.86], [5.308, 2.766, 23.109], [8.809, 4.234, 21.721], [8.816, 1.506, 21.526], [0.06, 5.351, 22.014], [1.813, 6.753, 21.531], [7.06, 0.1, 22.013], [4.454, 3.457, 16.522], [3.56, 3.919, 23.542], [1.535, 6.725, 12.746], [7.059, 5.351, 22.014], [3.56, 0.101, 22.02], [5.771, 8.598, 16.488], [7.081, 0.439, 19.834], [10.355, 2.115, 15.601], [3.453, 5.521, 19.853], [1.46, 8.217, 17.722], [1.813, 9.48, 21.722], [8.811, 8.018, 23.11], [7.182, 0.219, 15.039], [3.56, 6.726, 23.486], [0.06, 1.477, 23.486], [5.308, 4.233, 21.72], [3.72, 7.879, 18.848], [7.061, 9.167, 23.539], [6.69, 8.157, 19.104], [3.558, 0.246, 19.993], [1.854, 2.635, 17.689], [0.249, 10.185, 16.051], [8.375, 8.959, 16.434], [0.236, 5.521, 19.954], [9.399, 10.362, 13.559], [8.914, 0.928, 15.375], [7.714, 6.925, 14.451], [5.109, 5.435, 17.886], [0.052, 0.829, 19.728], [7.437, 3.791, 13.604], [3.411, 7.483, 15.969], [1.195, 3.992, 12.253], [3.476, 8.998, 16.987], [2.581, 2.485, 14.802], [2.332, 0.178, 17.811], [8.449, 2.299, 13.214], [6.49, 4.127, 16.978], [6.003, 4.712, 14.792]]}, "structure_after_r2SCAN": {"cell_angstrom": [10.5, 10.5, 29.0], "elements": "O O O O O O O O O Si O O Si Si O Si Si Si O O O O O O O Si O O O O O Si O O O O O O O O O O Si Si Si O Si O O O Si O O O Si Si O O Si Si Si O Si O Si Si O O Si O Si Si O Hf O O Hf Hf Hf O O Hf Hf O O O O Hf O O O O Hf Hf Hf Hf Hf O O O O Hf Hf O O O Hf O Hf O O O Hf Hf O O Hf O O Hf O Hf O O O Hf Hf O O O O O O Hf O O O O O O O O O O O O O U O O O U O O U O O O U O", "tags": "0110111011010100010100100010011100100001110011011111110100010000010011112111221212211112112211111122211222221222112122222212122111112212221211111111111111111111", "positions_angstrom": [[2.528, 2.356, 7.996], [0.991, 9.34, 12.436], [9.756, 0.227, 10.882], [9.384, 2.866, 5.724], [3.267, 2.588, 11.848], [3.435, 5.145, 13.048], [8.104, 5.436, 17.132], [5.701, 1.542, 8.382], [5.904, 2.11, 10.974], [2.924, 6.933, 9.823], [9.777, 0.232, 5.993], [2.379, 5.591, 10.564], [1.121, 2.605, 8.77], [10.454, 0.077, 12.35], [4.651, 5.591, 5.454], [5.046, 5.304, 8.608], [5.757, 1.38, 6.769], [8.724, 0.192, 9.627], [10.267, 6.33, 7.809], [0.877, 1.406, 12.669], [6.161, 8.542, 8.111], [0.676, 4.146, 8.614], [2.648, 8.185, 10.779], [8.3, 8.687, 6.442], [2.06, 7.514, 8.594], [2.782, 2.344, 6.378], [3.578, 8.542, 12.992], [6.246, 7.569, 5.668], [6.214, 5.723, 7.576], [7.366, 7.2, 10.141], [10.273, 7.379, 14.787], [2.107, 5.378, 12.158], [2.756, 3.814, 5.69], [6.211, 10.37, 6.294], [8.016, 1.749, 9.435], [10.495, 1.789, 7.929], [9.468, 9.701, 8.448], [2.093, 6.323, 6.285], [4.251, 1.66, 6.156], [5.252, 8.716, 10.717], [1.23, 2.187, 10.29], [7.359, 5.064, 11.771], [6.706, 8.83, 6.614], [8.045, 3.649, 6.31], [2.136, 8.237, 12.308], [4.323, 0.293, 12.018], [3.29, 5.213, 6.272], [9.104, 6.993, 12.224], [2.07, 5.851, 17.742], [4.496, 6.525, 9.521], [9.127, 6.69, 13.862], [5.851, 3.983, 9.289], [7.431, 9.83, 10.035], [6.085, 9.214, 13.142], [1.117, 7.121, 7.323], [4.698, 1.826, 12.001], [1.428, 1.684, 5.729], [7.371, 4.934, 5.482], [9.78, 4.975, 8.575], [1.624, 2.547, 11.812], [6.162, 5.963, 5.971], [6.855, 2.518, 6.333], [9.676, 9.382, 6.877], [8.59, 4.231, 7.75], [10.389, 1.69, 6.297], [6.524, 8.534, 9.726], [3.717, 4.89, 7.802], [0.492, 8.458, 6.632], [4.815, 9.261, 12.19], [9.278, 5.39, 10.05], [6.456, 2.428, 9.487], [8.281, 6.211, 11.044], [3.761, 9.655, 23.506], [4.087, 3.816, 14.296], [7.216, 5.969, 19.84], [5.323, 2.522, 13.36], [2.012, 3.254, 23.076], [2.012, 8.503, 23.074], [9.073, 5.855, 19.041], [7.264, 7.214, 23.442], [9.052, 5.058, 13.958], [3.761, 5.839, 21.976], [5.512, 8.502, 23.074], [3.133, 10.608, 15.466], [7.616, 3.12, 15.508], [8.566, 1.123, 17.555], [6.477, 3.267, 18.359], [0.265, 0.59, 21.975], [9.557, 7.39, 17.902], [3.819, 3.195, 19.447], [0.26, 4.405, 23.5], [5.511, 9.97, 21.686], [2.197, 1.818, 19.321], [3.48, 4.608, 18.062], [1.784, 1.562, 16.1], [10.36, 8.431, 16.475], [7.077, 10.074, 17.802], [5.38, 0.614, 17.813], [0.263, 7.216, 23.442], [3.763, 1.965, 23.448], [2.013, 4.719, 21.684], [5.407, 1.856, 19.389], [5.557, 7.153, 19.389], [9.014, 9.974, 21.682], [2.014, 1.992, 21.494], [9.015, 7.244, 21.488], [9.012, 3.252, 23.069], [0.263, 9.657, 23.5], [6.978, 8.974, 14.838], [7.259, 4.403, 23.495], [5.509, 1.991, 21.488], [7.263, 1.964, 23.439], [9.026, 2.021, 19.322], [1.999, 7.158, 19.181], [5.512, 7.242, 21.491], [9.368, 3.853, 18.933], [5.51, 3.253, 23.069], [9.011, 4.722, 21.681], [9.018, 1.994, 21.486], [0.261, 5.838, 21.974], [2.014, 7.241, 21.491], [7.262, 0.587, 21.973], [4.526, 3.879, 16.349], [3.762, 4.406, 23.502], [1.504, 6.786, 12.698], [7.261, 5.839, 21.974], [3.762, 0.588, 21.98], [5.866, 8.99, 16.434], [7.256, 0.903, 19.783], [10.427, 2.413, 15.566], [3.691, 5.945, 19.808], [1.496, 8.515, 17.734], [2.015, 9.967, 21.682], [9.013, 8.506, 23.07], [7.232, 0.563, 15.052], [3.762, 7.214, 23.446], [0.262, 1.964, 23.446], [5.51, 4.72, 21.68], [3.88, 8.29, 18.806], [7.262, 9.655, 23.499], [6.784, 8.634, 19.052], [3.771, 0.707, 19.932], [2.042, 3.007, 17.632], [0.339, 10.484, 15.97], [8.51, 9.35, 16.303], [0.382, 6.093, 19.894], [9.381, 10.402, 13.552], [9.048, 1.121, 15.356], [7.723, 7.221, 14.471], [5.29, 5.842, 17.777], [0.274, 1.153, 19.73], [7.476, 3.795, 13.437], [3.456, 7.908, 15.922], [1.169, 4.047, 12.243], [3.567, 9.39, 16.979], [2.601, 2.731, 14.723], [2.379, 0.517, 17.806], [8.627, 2.4, 13.107], [6.536, 4.494, 16.726], [6.078, 4.855, 14.472]]}, "run_times": ["melt and quench of 2 cells with the learned potential PET-MAD, 64 runs (160 atoms): 1,976 to 4,891 s each on 4 vCPUs (AMD EPYC, Intel Xeon).", "r²SCAN relaxation, 128 runs (160 atoms): 357 to 4,882 s each on 16 vCPUs (AMD EPYC, Intel Xeon).", "HSE06 single point, 4 runs (160 atoms): 571 to 777 s each on 16 vCPUs (AMD EPYC)."]}